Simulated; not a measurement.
{"material": "A monolayer of PbGeS₂ (Ge and S above, Pb and S below), of SnS's type", "series": ["Monolayers of SnS's type, with X and S above, Pb and S below: the element X changes", "Monolayers of SnS's type, with Ge and S above, X and S below: the element X changes", "Monolayers of SnS's type, with Ge and X above, Pb and X below: the element X changes", "Monolayers of SnS's type, with Ge and X above, Pb and S below: the element X changes", "Monolayers of SnS's type, with Ge and S above, Pb and X below: the element X changes"], "method": "Plane-wave PAW DFT in VASP, with static nuclei and a dipole correction, for a free-standing layer. It's relaxed in r²SCAN+rVV10 at 600 eV and 10×10 k-points, and everything is relaxed again in each of r²SCAN, PBEsol and LDA. The polar form's lattice is relaxed. HSE06 gives single points on the r²SCAN+rVV10 structures, at 350 eV and 8×8 k-points. Levels are generalised Kohn–Sham ones, on the mesh and the lines of symmetry, or for HSE06 on its mesh and at the main method's edges and valleys. Spin–orbit coupling is left out unless it's named, and starts with spin were tried in r²SCAN+rVV10. The layer's type of structure is assumed, and it may never have been made in that form. The polar form is tested by shaking it and relaxing it again without symmetry, in one cell. A reversal is the same in every cell, on the polar form's lattice. Its path is a climbing-image elastic band without symmetry, by way of the lowest of several forms that lie midway between the polarities. Any other of those that lies under that band's top gets a band too, and the lowest top, to within 1%, is the barrier. It's tested for a lower way beside it, by its curvatures or, if it's a midway form, by a shake. HSE06's barrier is only the highest of its energies at the summits and wells of r²SCAN+rVV10's path, and not its own saddle's. Real layers switch by nuclei and moving walls, so the barrier gives no coercive field or Curie temperature. The FFT grids are set by hand, so that compared runs share them, and VASP warns wherever one is under its accurate size.", "definitions": "The layer has two puckered planes, in a rectangular cell of 4 atoms. Its polar shift is the metals' along x (armchair), against the chalcogens that they face across the layer. The polarisation is the dipole per area, from Berry phases on the straight way from no shift, and the effective charge is a metal's share of that dipole over the shift. The potential's step is the electrostatic potential in the vacuum above less that below, and so is positive where the dipole points up. An electron's vacuum level is that much higher below than above. The barrier is the top of the path over the polar form, with that form's lattice held. A free lattice could instead turn its polar axis by way of the form with the shift along the diagonal, which lies far lower.", "known_errors": ["Against measurements, r²SCAN+rVV10's mean absolute error, as a share of their mean, is 0.4% for lattice constants (16 values; 8% in changes between like cases, with 15 of 16 the right way; mark met); 21% for polar displacements in the types of NbOI₂ and CuInP₂S₆ (8 values, mostly too low; 33% in changes between like cases, with 5 of 5 the right way; mark missed); 5% for the metals' pairing in NbOI₂'s type (3 values, mostly too high; 16% in changes between like cases, with 3 of 3 the right way; mark met); and it's right on whether one cell is polar, antipolar or centred for 17 of 17 compounds (mark met). The marks are our own, and were set beforehand. Nearly all those measurements are of bulk crystals, and some at room temperature. They don't include the lattices of SnS, SnSe, GeS or GeSe, on which the methods differ far more.", "Polarisations and barriers weren't checked against measurements. In an early sample of these monolayers, r²SCAN+rVV10's barriers differ from the RPA's by 4.6% (4 cases, mostly above, and 8% at worst). A barrier depends steeply on the lattice. Repeats with other shakes and four times the search found no lower form, and moved the relaxed barriers by up to 0.2 meV a cell in SnS, GeSe and In₂Se₃, and 2.5 meV (0.9%) in CuInP₂S₆.", "In an early sample, Quantum ESPRESSO differs from VASP by 0.1% (2 cases, mostly below, and 0.8% at worst) in the polarisation, and 3.0% (2 cases, and 47% at worst) in the barrier. Each such percentage is the sum of the differences' sizes over the sum of the values'. A later case can differ by more than the sample's worst.", "Band edges and gaps weren't checked against measurements. These methods' gaps, HSE06's included, are usually under a free layer's quasiparticle gap.", "That coupling would move an edge on those atoms by tenths of an eV, and usually narrow the gap."], "verdict": {"r²SCAN+rVV10": "The polar form is a local minimum.", "r²SCAN": "The polar form is a local minimum.", "PBEsol": "The polar form is a local minimum.", "LDA": "The polar form is a local minimum.", "methods_agree_on_whether_it_has_a_stable_polar_form": "yes", "lower_forms": "Another form, listed below or met on the path of reversal, lies under it by at least 17 meV a cell in r²SCAN+rVV10."}, "form_relaxed_from_a_polar_start": {"r²SCAN+rVV10": {"lattice_A": [4.361, 3.888], "thickness_A": 2.77, "polar_shift_A": 0.423}, "r²SCAN": {"lattice_A": [4.439, 3.89], "thickness_A": 2.75, "polar_shift_A": 0.47}, "PBEsol": {"lattice_A": [4.202, 3.932], "thickness_A": 2.69, "polar_shift_A": 0.31}, "LDA": {"lattice_A": [4.14, 3.896], "thickness_A": 2.71, "polar_shift_A": 0.291}, "r²SCAN+rVV10_bonds_A": ["Pb: 1 S at 2.65, 2 S at 2.77, 2 S at 3.13", "Ge: 1 S at 2.40, 2 S at 2.51, 2 S at 3.40"], "polarisation_pC_per_m": {"r²SCAN+rVV10": 334.0, "r²SCAN": 356.0, "PBEsol": 262.0, "LDA": 259.0, "HSE06": 331.0}, "effective_charge_e": {"r²SCAN+rVV10": 4.2, "r²SCAN": 4.1, "PBEsol": 4.4, "LDA": 4.5, "HSE06": 4.1}, "potential's_step_V": {"r²SCAN+rVV10": -1.365, "r²SCAN": -1.359, "PBEsol": -1.213, "LDA": -1.176, "HSE06": -1.386}, "gap_eV": {"r²SCAN+rVV10": 1.541, "r²SCAN": 1.595, "PBEsol": 1.244, "LDA": 1.214, "HSE06": 1.837}, "valence_and_conduction_edges_against_the_vacuum_above_eV": {"r²SCAN+rVV10": [-5.478, -3.937], "r²SCAN": [-5.55, -3.955], "PBEsol": [-5.145, -3.9], "LDA": [-5.244, -4.029], "HSE06": [-5.666, -3.829]}, "their_places": {"r²SCAN+rVV10": ["0.80 of the way from Γ to X", "Y"], "HSE06": ["0.80 of the way from Γ to X", "Y"]}}, "other_forms'_energies_on_that_lattice_meV_per_cell": {"with no polar shift": {"r²SCAN+rVV10": 281.95, "r²SCAN": 344.02, "PBEsol": 128.53, "LDA": 111.28, "HSE06": 273.18}, "with the shift turned along y": {"r²SCAN+rVV10": 208.79, "r²SCAN": 263.29, "PBEsol": 80.88, "LDA": 69.78}, "with the cell's two metals shifted opposite ways": {"r²SCAN+rVV10": "relaxes to the polar form", "r²SCAN": "relaxes to the polar form", "PBEsol": "relaxes to the polar form", "LDA": "relaxes to the polar form"}, "relaxed from a start with the two planes slid opposite ways, and the metals close together between the chalcogens": {"r²SCAN+rVV10": 355.21, "r²SCAN": 332.35, "PBEsol": 361.25, "LDA": 387.32}}, "other_forms'_energies_on_their_own_lattices_meV_per_cell": {"with no polar shift": {"r²SCAN+rVV10": 168.34, "r²SCAN": 190.52, "PBEsol": 87.82, "LDA": 77.72}, "with the shift along the diagonal": {"r²SCAN+rVV10": 43.31, "r²SCAN": 50.51, "PBEsol": 17.79, "LDA": 16.64}}, "reversal_with_the_lattice_held": {"barrier_meV_per_cell": {"r²SCAN+rVV10": 208.98, "r²SCAN": 263.37, "PBEsol": 80.91, "LDA": 69.8, "HSE06": 207.79}, "methods_agree_that_the_top_is_above_the_polar_form": "yes", "route": {"r²SCAN+rVV10": "Relaxed along its whole length. At its top the shift is turned along y.", "r²SCAN": "Relaxed along its whole length. At its top the shift is turned along y.", "PBEsol": "Relaxed along its whole length. At its top the shift is turned along y.", "LDA": "Relaxed along its whole length. At its top the shift is turned along y."}, "r²SCAN+rVV10_path": {"distance_over_all_atoms_A": [0.0, 0.13, 0.25, 0.37, 0.51, 0.65, 0.81, 0.98, 1.11, 1.25], "energy_meV_per_cell": [0.0, 21.4, 63.6, 120.3, 182.7, 209.0, 170.7, 84.5, 27.5, 0.1], "polar_shift_A": [0.42, 0.35, 0.27, 0.19, 0.09, -0.01, -0.15, -0.28, -0.35, -0.42], "bonds_at_the_top_A": ["Pb: 1 S at 2.62, 1 S at 2.87, 1 S at 2.91, 1 S at 2.98, 1 S at 3.01", "Ge: 1 S at 2.36, 1 S at 2.63, 1 S at 2.64, 1 S at 3.25, 1 S at 3.26"], "largest_force_left_at_the_top_eV_per_A": 0.018}}, "other_forms_in_larger_cells": {"search": "The learned potential PET-MAD relaxed 96 shaken starts in cells of 1×1, 2×1, 1×2, 3×1 and 2×2, on the polar form's lattice. r²SCAN+rVV10 then roughly relaxed its lowest other forms, which can lead back to one that is listed above.", "r²SCAN+rVV10": [{"cell": "2×2", "energy_over_the_polar_form_meV_per_cell": 2.0, "space_group_within_0.1_A": "Cmm2", "size_of_its_step_V": 1.46, "thickness_A": 2.68}, {"cell": "2×2", "energy_over_the_polar_form_meV_per_cell": -17.0, "space_group_within_0.1_A": "P1", "size_of_its_step_V": 1.43, "thickness_A": 2.81}]}, "r²SCAN+rVV10_structure_relaxed_from_a_polar_start": {"cell_A": [[4.3608, 0.0, 0.0], [0.0, 3.888, 0.0], [0.0, 0.0, 17.0]], "fractional_positions": {"Ge": "0.1125 0.0000 0.5814", "Pb": "0.5753 0.5000 0.4187", "S": "0.4745 0.5000 0.5722; 0.0195 0.0000 0.4425"}}, "run_times": ["r²SCAN+rVV10 relaxation in VASP, 11 runs (4 atoms): 172 to 1,318 s each on 16 vCPUs (AMD EPYC, Intel Xeon).", "r²SCAN+rVV10 single point and bands in VASP (4 atoms): 204 s on 32 vCPUs (AMD EPYC).", "r²SCAN+rVV10 relaxation in VASP (4 atoms): 453 s on 8 vCPUs (AMD EPYC).", "r²SCAN+rVV10 elastic band in VASP, 2 runs (4 atoms): 1,350 to 1,916 s each on 32 vCPUs (AMD EPYC, Intel Xeon).", "r²SCAN+rVV10 Berry phases in VASP (4 atoms): 626 s on 32 vCPUs (AMD EPYC).", "r²SCAN relaxation in VASP, 10 runs (4 atoms): 196 to 1,796 s each on 16 vCPUs (AMD EPYC, Intel Xeon).", "r²SCAN single point and bands in VASP (4 atoms): 106 s on 32 vCPUs (AMD EPYC).", "r²SCAN relaxation in VASP (4 atoms): 428 s on 8 vCPUs (AMD EPYC).", "r²SCAN elastic band in VASP, 2 runs (4 atoms): 1,195 to 1,921 s each on 32 vCPUs (AMD EPYC).", "r²SCAN Berry phases in VASP (4 atoms): 386 s on 32 vCPUs (AMD EPYC).", "PBEsol relaxation in VASP, 9 runs (4 atoms): 133 to 632 s each on 8 vCPUs (AMD EPYC, Intel Xeon).", "PBEsol single point and bands in VASP (4 atoms): 96 s on 16 vCPUs (Intel Xeon).", "PBEsol single point and bands with spin–orbit coupling in VASP (4 atoms): 523 s on 32 vCPUs (AMD EPYC).", "PBEsol relaxation in VASP, 2 runs (4 atoms): 345 to 635 s each on 16 vCPUs (AMD EPYC).", "PBEsol elastic band in VASP (4 atoms): 760 s on 32 vCPUs (Intel Xeon).", "PBEsol Berry phases in VASP (4 atoms): 319 s on 16 vCPUs (AMD EPYC).", "LDA relaxation in VASP, 9 runs (4 atoms): 64 to 786 s each on 8 vCPUs (AMD EPYC, Intel Xeon).", "LDA single point and bands in VASP (4 atoms): 109 s on 16 vCPUs (AMD EPYC).", "LDA relaxation in VASP, 2 runs (4 atoms): 285 to 423 s each on 16 vCPUs (AMD EPYC).", "LDA elastic band in VASP (4 atoms): 1,654 s on 32 vCPUs (AMD EPYC).", "LDA Berry phases in VASP (4 atoms): 277 s on 16 vCPUs (AMD EPYC).", "HSE06 single point in VASP, 3 runs (4 atoms): 1,169 to 1,784 s each on 32 vCPUs (AMD EPYC).", "r²SCAN+rVV10 single points with spin in VASP, 2 runs (4 atoms): 551 to 1,055 s each on 16 vCPUs (AMD EPYC).", "HSE06 Berry phases in VASP (4 atoms): 613 s on 16 vCPUs (AMD EPYC).", "a search for other forms with the learned potential PET-MAD (16 atoms): 58 s on 16 vCPUs (AMD EPYC).", "r²SCAN+rVV10 relaxation in VASP, 2 runs (16 atoms): 786 to 1,278 s each on 32 vCPUs (AMD EPYC, Intel Xeon).", "r²SCAN+rVV10 single points in VASP (16 atoms): 284 s on 32 vCPUs (AMD EPYC)."]}